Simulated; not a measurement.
{"formula": "MnGaSn2S5", "space_group": "Cmc2_1", "property": "Mössbauer parameters", "of": {"nucleus": "119Sn"}, "method": {"name": "r²SCAN+rVV10", "program": "dft", "known_error": "In our tests its isomer shifts missed 27 measured ones by 0.12 mm/s on average, and its splittings were typically a quarter off, and too large for tin(II)."}, "notes": ["The parameters are for atoms at rest. Velocities are for the γ ray of 23.87 keV. The splitting has the sign of eQVzz, for the excited level's tabulated quadrupole moment Q of −132 mb (Stone, IAEA, INDC(NDS)-0833, 2021). A site's number counts its element's sites in the structure's order.", "The hyperfine field rests on the calculated magnetic order, leaves out its orbital and dipolar parts, and isn't given as a value. At Sb in Pd₂MnSb it was 15% too large (Phys. Rev. C 13, OSTI 7362589).", "The isomer shift is against CaSnO₃ or SnO₂, from the density at the nucleus by a straight line that is fitted to the measured shifts of 27 sites. How well it ranks similar crystals hasn't been tested.", "Spin–orbit coupling is left out, which can move the gradients at and beside Sn. In our tests it moved some heavy elements' by next to nothing, and Bi's in Bi₂Se₃ by over half.", "The gradients are those of the magnetic state, whose order, uneven filling of the orbitals or slight distortion can give a site a gradient or an asymmetry that the structure's symmetry forbids.", "The remaining notes are on the crystal's structure and ground state.", "r²SCAN+rVV10 can give a metal moments that are too large, or that the real one lacks, and can choose the wrong order."], "caution": "The crystal's structure or ground state is in some doubt; see the notes after the results.", "values": {"sites": {"Sn1": {"isomer_shift_mm_per_s": 3.65, "quadrupole_splitting_mm_per_s": -1.48, "Vzz_1e21_V_per_m2": 16.7, "asymmetry": 0.66, "Vzz_axis": "along c", "contact_hyperfine_field_T": null}, "Sn2": {"isomer_shift_mm_per_s": 3.43, "quadrupole_splitting_mm_per_s": 1.28, "Vzz_1e21_V_per_m2": -14.0, "asymmetry": 0.8, "Vzz_axis": "at 46° to its shortest bond (to S)", "contact_hyperfine_field_T": null}}, "mean_isomer_shift_mm_per_s": 3.54}, "structure": {"cell": {"a": 3.63, "b": 18.105, "c": 11.923}, "sites": [["Mn", "4a", 0, 0.2173, 0], ["Ga", "4a", 0, 0.4354, 0.4326], ["Sn", "4a", 0, 0.104, 0.2711], ["Sn", "4a", 0, 0.1324, 0.6335], ["S", "4a", 0, 0.0399, 0.0417], ["S", "4a", 0, 0.2836, 0.6326], ["S", "4a", 0, 0.3142, 0.3744], ["S", "4a", 0, 0.3535, 0.9789], ["S", "4a", 0, 0.4983, 0.2689]], "relaxed_in": "r²SCAN+rVV10", "starting_structure": "a calculated one from the Alexandria database"}, "ground_state": {"method": "r²SCAN+rVV10", "program": "dft", "energy_above_hull_meV_per_atom": 59, "magnetic_order": "antiferromagnetic"}, "notes_on_the_results": {"notes": ["At Sn1 the calculation gives a contact hyperfine field of size 21.0 T.", "At Sn2 the calculation gives a contact hyperfine field of size 24.4 T.", "By Löwdin's projections, Sn1's valence shell holds 1.85 s and 1.63 p electrons, of which the p orbital along the axis of Vzz holds 0.47 electrons, and the two across it 0.58 each on average; Sn2's valence shell holds 1.81 s and 1.71 p electrons, of which the p orbital along the axis of Vzz holds 0.68 electrons, and the two across it 0.52 each on average. These counts move charge from anions to cations, so they compare only between sites with like neighbours, and to about 0.03 electron. In our tests an imbalance of under 0.2 electron followed the gradient poorly. In a few test crystals an s electron was worth about +3.6 mm/s of shift, and a p electron −0.4.", "The remaining notes are on the crystal's structure and ground state.", "The ground state's bands, in r²SCAN+rVV10, touch or overlap only slightly, and that functional can close a real gap."]}, "run_times": {"this_property": ["r²SCAN+rVV10 single point with electric field gradients, 2 runs (36 atoms, spin-polarised): 1.9 min (72 k-points) and 2.7 min (126 k-points) on 16 vCPUs (AMD EPYC).", "r²SCAN+rVV10 single point (36 atoms, 120 k-points, spin-polarised): 3.7 min on 16 vCPUs (AMD EPYC).", "Together these used 2.2 vCPU-hours."]}}